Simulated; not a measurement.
{"formula": "FeNi5", "space_group": "Cmmm", "property": "surface energy and work function", "of": {"face": "(0 1 0)", "termination": "2 Ni, with FeNi at 1.74 Å beneath it as cut"}, "method": {"name": "r²SCAN on a slab", "program": "dft", "known_error": "In our r²SCAN tests on four faces of Fe and Ni, work functions were 0.25 to 1.0 eV too low, and Fe's mean surface energy matched measurement; other magnets' are untested."}, "notes": ["The slab was started in the crystal's magnetic order, and no other was tried at the face.", "The surface stress is rough: in our test on one face of a metal, it went from 0.8 to 1.9 N/m with the mesh and the thickness.", "The moments are sizes, for each element's outermost atoms, however deep those lie. Each is within a sphere whose radius is about 0.4 of its atom's shortest bond, so a change in that bond at the face changes the value by that alone.", "The cut breaks 65.0 Ni–Ni (2.46 to 2.50 Å) bonds per nm², for the two new faces together.", "The slab is bare and stoichiometric. A learned potential (PET-OMat) chose its cut and starting positions, from which r²SCAN relaxed it. A reconstruction may have been missed, and no other thickness was tried.", "The remaining notes are on the crystal's structure and ground state.", "r²SCAN puts the magnetic metals Cr, Fe and Co too low in energy beside many of their compounds, so one that has been made can seem unstable, most of all where that element is among its competing phases.", "r²SCAN can give a metal moments that are too large, or that the real one lacks, and can choose the wrong order."], "structure": {"cell": {"a": 3.505, "b": 10.454, "c": 3.514}, "sites": [["Fe", "2a", 0, 0, 0], ["Ni", "2c", 0.5, 0, 0.5], ["Ni", "4i", 0, 0.335, 0], ["Ni", "4j", 0, 0.1676, 0.5]], "relaxed_in": "r²SCAN", "starting_structure": "a calculated one from the Alexandria database", "slab": {"atoms": 12, "thickness_A": 10.5, "surface_cell": {"a": 3.5, "b": 3.51, "gamma": 90.0}}}, "values": {"surface_energy_J_per_m2": 2.52, "work_function_eV": 4.69, "tensile_surface_stress_averaged_over_directions_N_per_m": 1.7, "outer_atoms_move_out_from_slab_middle_A": {"Ni": -0.06}, "moment_within_spheres_of_topmost_atoms_μB": {"Ni": 0.85, "Fe": 3.11}, "their_moment_within_spheres_in_the_crystal_μB": {"Ni": 0.79, "Fe": 3.14}}, "ground_state": {"method": "r²SCAN", "program": "dft", "energy_above_hull_meV_per_atom": 3, "magnetic_order": "ferromagnetic"}, "run_times": {"this_property": ["The learned potential PET-OMat, first guess at the structure, which DFT may not use (6 atoms): 11 s on 4 vCPUs (AMD EPYC).", "The learned potential PET-OMat, screening and relaxations of candidate slabs, 3 runs (at most 96 atoms): from 32 s (1 face) to 2.4 min (13 faces) on 16 vCPUs (AMD EPYC), summing to 3.6 min.", "r²SCAN relaxation in a fixed cell, 3 runs (spin-polarised, cell with vacuum, 4 steps): from 28 s (12 atoms, 121 k-points) to 2.9 min (36 atoms, 48 k-points) on 16 vCPUs (AMD EPYC), summing to 4.6 min.", "r²SCAN single point, 6 runs (spin-polarised): from 27 s (6 atoms, 4,864 k-points) to 2.8 min (36 atoms, 99 k-points, cell with vacuum) on 16 vCPUs (AMD EPYC), summing to 7.4 min.", "Together these used 4.2 vCPU-hours.", "These runs were for 3 cuts of its faces together."]}}